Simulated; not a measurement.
{"formula": "InPuO4(OH)2", "space_group": "P-1", "property": "magnetic ordering temperature, exchange couplings and magnons", "method": {"name": "r²SCAN+U (U = 1 eV on Pu) fit to collinear orders' energies, with a classical Monte Carlo", "program": "The DFT code and UppASD 6.0.2", "known_error": "Our tests had too few crystals with such spins to give its error."}, "notes": ["The couplings are from the energies of collinear orders, with the relaxed crystal held. 20 runs were made, in cells of up to 40 atoms. The k-meshes have 24 to 60 points.", "The Curie–Weiss temperature is much rougher than an ordering temperature, and can have the wrong sign where couplings compete.", "With the same couplings, quantum spins S would have mean-field and Curie–Weiss temperatures (S + 1)/S times as large as these classical ones.", "With a U the couplings and magnons may still be too strong. Classical spins order too low, which can hide that in the temperature.", "The remaining notes are on the crystal's structure and ground state.", "With spin–orbit coupling a gap in r²SCAN+U is usually too narrow, so it needn't be nearer the real one than the gap without.", "r²SCAN+U can choose the wrong magnetic order, or give one to a crystal that really has none."], "caution": "Some of these results are doubtful; see the notes after them.", "values": {"neel_temperature_K": null}, "structure": {"cell": {"a": 5.039, "b": 5.167, "c": 5.654, "alpha": 63.05, "beta": 67.77, "gamma": 64.72}, "sites": [["In", "1a", 0, 0, 0], ["Pu", "1h", 0.5, 0.5, 0.5], ["O", "2i", 0.0806, 0.7575, 0.7566], ["O", "2i", 0.2663, 0.5799, 0.2686], ["O", "2i", 0.4002, 0.1391, 0.7312], ["H", "2i", 0.1045, 0.2569, 0.2442]], "relaxed_in": "r²SCAN+U (U = 1 eV on Pu)", "starting_structure": "a calculated one from the Alexandria database"}, "ground_state": {"method": "r²SCAN+U", "program": "dft", "energy_above_hull_meV_per_atom": 143, "magnetic_order": "antiferromagnetic"}, "notes_on_the_results": {"notes": ["Because of the f moments of Pu, none of the figures below is given as a value.", "They are fitted to E = −Σ J e·e over pairs of unit vectors, so a positive J favours parallel spins. There are 7 couplings, out to 7.5 Å, which take in those of longer bonds. The fit misses the energies by 0.00 meV per spin, where those energies span 0.65 meV per spin. The spins are Pu 1.0 μB, by the orders' net moments. Spin–orbit coupling is left out, and the functional describes the f moments of Pu badly, so what follows may be far from the truth.", "The chief couplings in meV, each with the first atom's number of such neighbours and how their spins lie: Pu–Pu +0.04 (2 at 5.04 Å, parallel), −0.04 (2 at 5.17 Å, parallel), −0.01 (2 at 5.46 Å, parallel), −0.11 (2 at 5.65 Å, opposed), −0.07 (2 at 5.67 Å, opposed), −0.14 (2 at 5.98 Å, opposed), −0.01 (2 at 7.54 Å, opposed).", "All of one atom's couplings add up to: Pu +0.61 meV. In such a sum each counts as positive where it favours this order. In the model, parallel spins lie 0.65 meV per spin above this order, with the structure held.", "This order isn't quite stable in the model, but cooling it in UppASD finds nothing that is lower by a thousandth of its energy.", "In a classical Monte Carlo (UppASD) it orders at 1.6 K, against 2.4 K in mean field. In one direction the order has next to no stiffness, so the Monte Carlo's figure depends much on the shape of the sample that was simulated, and isn't given as a value. The Curie–Weiss temperature is −2.7 K for these classical spins.", "Magnons, by UppASD's linear spin-wave theory without anisotropy: their band is 1.5 meV wide, and long waves travel at 0.98 km/s in the fastest direction. The long waves' speed in the slowest direction couldn't be settled.", "The remaining notes are on the crystal's structure and ground state.", "The ground state's moments on plutonium are the spins alone, without the orbital moments that spin–orbit coupling brings. The real moments on plutonium, and their order, may be quite different, or they may vanish."]}, "run_times": {"this_property": ["r²SCAN+U single point, 20 runs (spin-polarised): from 10 s (20 atoms, 48 k-points) to 84 s (40 atoms, 24 k-points) on 16 vCPUs, summing to 11 min.", "UppASD, classical Heisenberg Monte Carlo temperature scan with the model's ground state and spin waves (2 spins and 14 couplings per cell, supercells of some thousands of spins): 25 s on 16 vCPUs (AMD EPYC).", "Together these used 3.0 vCPU-hours."]}}